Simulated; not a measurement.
{"material": "amorphous SiO₂/largely crystalline HfO₂ with an oxide layer of 75% Ti and 25% C", "family": "dipole layers between amorphous silica and largely crystalline hafnia", "design": {"dopant": "Ti", "codopant": "C", "share": 25}, "added_cations_1e14_per_cm2": {"C": 1.81, "Ti": 5.44}, "method": "Learned potentials made this structure. NEP89 quenched the two films, and PET-MAD relaxed them, and then, with every mass set to 25 u, melted the middle of the stack at 5000 K, held it at 3200 K for 4.5 ps, cooled it to 1400 K in 9 ps and then to 100 K, and relaxed it. r²SCAN at 500 eV (PAW, Γ point, dipole correction) then relaxed it for up to 12 steps, towards 0.12 eV/Å. Atoms tagged 0 stayed where the potentials put them, and those tagged 2 moved as one body. The undoped stacks' and crystalline oxides' values were calculated beforehand in the DFT code, with the same PAW files. A threshold shift is the vacuum step of a blank, which is the same stack with a layer of HfO₂, less this stack's. In trials with C alone, no chain of bonds joined the silica to the hafnia in 12 of 16 cells. The shift of such a cell is that of two separate faces with the oxide between them, and not of a bonded gate stack. About half of the carbon was free CO₂.", "check_against_measurements": "This method missed its check: for six elements, differences between mean shifts were 0.32 V off, where 0.25 was allowed and predicting no change gives 0.44. That supports a large change's direction, and not its size. The other quantities are unchecked. No measured shift was compared for C. Measured with Ti alone, in other stacks: about +0.25 V for 1 nm of its oxide (Maeng et al., Applied Physics Letters 96, 082905, 2010).", "limits": "There is no silicon channel, gate metal or fixed charge, and the layer was put at the interface by hand. The potentials have no explicit long-range electrostatics. PET-MAD's energies favour large dipoles more than r²SCAN's do, so it probably exaggerates differences between layers. The slab's free faces can set its gap. The melt's height is fixed by an assumed volume for each oxide, which the added thickness mostly repeats.", "note": "This is one small glass. Its step scatters from glass to glass by 0.6 to 1.2 V, depending on the layer, so only the mean of many is a prediction. A state's shares are as the DFT code divides it among the atoms, and another division would give other shares.", "zero_of_the_shifts": "The blank only adds HfO₂ to HfO₂, which should shift nothing, yet its vacuum step lies 0.26 ± 0.05 V from that of the stack with no layer, for an unknown cause. So the zero of these shifts is unsure by about that much, and those from the blank were mostly more negative than the measured ones. This layer's mean shift is negative from the blank and positive from the stack with no layer, so the calculation doesn't show which way it moves a threshold.", "threshold_shift_of_all_cells_V": {"mean": -0.143, "standard_error": 0.059, "cells": 124, "mean_from_the_stack_with_no_layer": 0.131}, "r2SCAN": {"vacuum_step_hafnia_less_silica_eV": -1.635, "slab_gap_eV": 3.095, "highest_filled_state_shares": {"Si": 0.0, "O": 0.95, "Hf": 0.05, "Ti": 0.0, "C": 0.0}, "lowest_empty_state_shares": {"Si": 0.0, "O": 0.2, "Hf": 0.05, "Ti": 0.75, "C": 0.0}, "threshold_shift_V": 0.035, "largest_force_left_eV_per_angstrom": 0.747, "dopants": {"C": {"effective_coordination_number": 2.47, "oxygen_bond_angstrom": 1.22, "share_of_its_oxygens_on_Si": 0.2, "share_of_its_oxygens_on_Hf": 0.2}, "Ti": {"effective_coordination_number": 4.13, "oxygen_bond_angstrom": 1.848, "share_of_its_oxygens_on_Si": 0.4, "share_of_its_oxygens_on_Hf": 0.52}}, "Si_O_Si_bridges": 41, "oxygens_on_one_Si": 14, "O_O_bonds": 0}, "structure_from_the_learned_potentials": {"cell_angstrom": [10.5, 10.5, 29.0], "elements": "Si Si Si Si O Si O O O O O O O O Si O Si O O O O Si Si O Si O Si Si O Si O Si O O Si O O Si Si O Si O O O Si O Si O O O O O O O O Si O O O Si O O O O O O Si O O O Si O O O O Hf Hf Hf O O Hf O Hf O Hf O O Hf O O Hf Hf O O Hf Hf O O Hf Hf O O O O Hf O O Hf O Hf O O Hf O O O O O O O Hf O O O O Hf Hf O O O O O Hf Hf O O O O O O O O Hf Hf O Ti O O O O O O O O O C Ti Ti O O Ti Ti O O Ti O O C", "tags": "101101010100101010011001100100000010100100011100110111110010110101011110122222222111122111122121111111221112212121212212111211212211122212122222111111111111111111111111", "positions_angstrom": [[2.828, 9.695, 11.545], [0.029, 0.477, 6.144], [0.306, 8.769, 12.997], [1.289, 0.902, 9.694], [0.359, 4.674, 5.504], [8.932, 1.601, 10.258], [9.82, 3.483, 7.526], [8.342, 1.273, 11.742], [0.684, 6.24, 7.714], [7.684, 10.01, 13.78], [0.181, 1.954, 5.492], [3.672, 9.9, 7.796], [9.667, 7.494, 9.992], [10.15, 7.222, 5.515], [4.467, 3.959, 9.437], [7.643, 7.976, 5.593], [10.282, 6.222, 9.123], [6.54, 6.491, 7.391], [8.519, 3.264, 5.224], [2.298, 0.671, 10.943], [9.941, 7.49, 12.535], [5.299, 6.483, 8.403], [2.772, 0.63, 7.194], [3.036, 4.503, 10.023], [8.458, 10.274, 12.391], [7.267, 3.893, 7.446], [9.726, 9.904, 8.664], [1.936, 4.893, 11.115], [4.418, 3.445, 7.895], [9.18, 8.419, 6.02], [9.658, 9.838, 5.344], [4.358, 3.107, 6.325], [4.987, 6.878, 5.313], [2.139, 1.494, 8.422], [3.506, 7.547, 18.537], [1.559, 10.446, 6.352], [3.212, 8.823, 10.238], [0.732, 6.16, 6.084], [6.57, 6.749, 5.803], [5.127, 0.074, 9.976], [3.713, 6.039, 5.975], [9.44, 8.628, 7.639], [3.912, 6.239, 7.579], [1.545, 3.509, 12.001], [4.375, 9.356, 9.207], [1.04, 5.884, 16.869], [8.556, 4.02, 8.401], [9.779, 0.637, 7.588], [1.794, 8.815, 12.399], [4.726, 6.666, 13.153], [2.232, 6.563, 5.582], [0.055, 1.826, 10.17], [5.424, 5.299, 9.492], [8.048, 8.993, 11.461], [8.33, 2.986, 9.652], [8.768, 7.539, 11.39], [7.074, 5.351, 5.153], [8.817, 5.601, 8.724], [5.925, 1.614, 12.711], [9.993, 3.36, 5.915], [0.645, 5.405, 10.271], [10.075, 10.149, 12.605], [3.708, 4.437, 5.627], [0.679, 9.899, 9.375], [3.584, 1.677, 6.236], [1.727, 2.506, 13.944], [7.146, 3.866, 5.821], [2.385, 5.888, 12.334], [5.266, 8.021, 8.956], [8.604, 0.131, 9.578], [3.299, 6.131, 13.68], [5.812, 2.971, 5.591], [9.465, 0.422, 18.256], [0.785, 6.61, 23.794], [7.788, 6.61, 23.787], [4.288, 10.491, 22.317], [6.037, 2.656, 23.417], [7.787, 10.493, 22.318], [6.037, 4.126, 22.025], [9.539, 6.655, 21.832], [9.536, 2.655, 23.424], [9.252, 5.5, 18.221], [1.62, 9.673, 18.639], [6.3, 4.49, 13.832], [7.818, 9.662, 18.323], [6.038, 6.654, 21.832], [9.538, 4.126, 22.033], [2.057, 1.842, 15.85], [0.548, 5.494, 20.018], [4.551, 2.89, 19.564], [6.066, 1.491, 19.668], [7.788, 5.241, 22.314], [7.783, 3.803, 23.845], [7.514, 2.219, 15.103], [0.788, 5.243, 22.32], [5.79, 2.635, 14.346], [4.227, 0.4, 20.216], [8.467, 7.98, 19.38], [6.581, 6.867, 18.828], [4.471, 0.001, 16.692], [0.992, 2.817, 19.595], [5.446, 9.534, 15.343], [2.534, 1.407, 21.835], [2.536, 9.379, 22.033], [9.7, 1.69, 19.767], [0.693, 8.871, 17.158], [0.788, 0.202, 20.164], [0.785, 10.493, 22.32], [6.039, 1.403, 21.834], [7.758, 3.985, 18.554], [2.533, 6.657, 21.836], [2.571, 10.324, 15.535], [4.287, 5.242, 22.316], [2.644, 0.905, 17.967], [4.289, 6.608, 23.79], [6.33, 5.192, 17.932], [9.536, 9.378, 22.028], [4.288, 3.801, 23.843], [4.852, 7.564, 19.401], [6.038, 9.375, 22.028], [8.773, 1.581, 16.485], [7.713, 0.174, 20.147], [7.07, 2.232, 17.825], [0.786, 1.361, 23.795], [0.395, 8.698, 14.602], [0.539, 4.437, 18.252], [2.537, 2.655, 23.42], [9.389, 4.447, 13.112], [7.786, 9.052, 23.845], [0.784, 9.053, 23.845], [5.883, 10.495, 18.18], [7.801, 5.531, 20.171], [2.902, 1.905, 19.812], [2.536, 7.906, 23.421], [4.288, 9.05, 23.844], [0.787, 3.803, 23.847], [9.542, 3.02, 17.967], [7.787, 1.36, 23.794], [2.196, 7.954, 19.4], [4.286, 1.359, 23.789], [2.537, 4.128, 22.031], [9.536, 1.406, 21.838], [6.037, 7.904, 23.417], [9.536, 7.904, 23.418], [8.121, 10.153, 16.347], [9.411, 6.453, 19.853], [2.644, 7.082, 14.914], [7.634, 6.434, 11.744], [9.672, 4.111, 15.385], [6.93, 8.079, 17.307], [3.533, 2.655, 12.663], [3.376, 4.793, 14.636], [4.358, 1.813, 15.713], [7.888, 2.781, 20.148], [4.952, 2.764, 10.361], [2.32, 2.877, 12.873], [2.628, 5.383, 16.31], [1.766, 8.666, 15.711], [3.547, 6.173, 17.669], [3.399, 8.816, 17.438], [4.74, 1.249, 11.43], [6.5, 6.173, 13.23], [0.176, 1.474, 15.942], [4.028, 10.274, 12.419], [7.125, 8.975, 15.182], [2.104, 3.606, 16.973], [7.204, 7.273, 14.479], [9.529, 4.272, 14.244]]}, "structure_after_r2SCAN": {"cell_angstrom": [10.5, 10.5, 29.0], "elements": "Si Si Si Si O Si O O O O O O O O Si O Si O O O O Si Si O Si O Si Si O Si O Si O O Si O O Si Si O Si O O O Si O Si O O O O O O O O Si O O O Si O O O O O O Si O O O Si O O O O Hf Hf Hf O O Hf O Hf O Hf O O Hf O O Hf Hf O O Hf Hf O O Hf Hf O O O O Hf O O Hf O Hf O O Hf O O O O O O O Hf O O O O Hf Hf O O O O O Hf Hf O O O O O O O O Hf Hf O Ti O O O O O O O O O C Ti Ti O O Ti Ti O O Ti O O C", "tags": "101101010100101010011001100100000010100100011100110111110010110101011110122222222111122111122121111111221112212121212212111211212211122212122222111111111111111111111111", "positions_angstrom": [[2.887, 9.762, 11.531], [0.029, 0.477, 6.144], [0.366, 8.814, 12.921], [1.287, 0.911, 9.691], [0.359, 4.674, 5.504], [8.945, 1.622, 10.228], [9.82, 3.483, 7.526], [8.369, 1.29, 11.711], [0.684, 6.24, 7.714], [7.806, 10.037, 13.717], [0.181, 1.954, 5.492], [3.672, 9.9, 7.796], [9.713, 7.498, 9.961], [10.15, 7.222, 5.515], [4.525, 3.959, 9.42], [7.643, 7.976, 5.593], [10.296, 6.205, 9.109], [6.54, 6.491, 7.391], [8.519, 3.264, 5.224], [2.288, 0.699, 10.946], [10.033, 7.508, 12.485], [5.299, 6.483, 8.403], [2.772, 0.63, 7.194], [3.079, 4.454, 9.981], [8.517, 10.277, 12.291], [7.267, 3.893, 7.446], [9.726, 9.904, 8.664], [1.998, 4.913, 11.058], [4.418, 3.445, 7.895], [9.18, 8.419, 6.02], [9.658, 9.838, 5.344], [4.358, 3.107, 6.325], [4.987, 6.878, 5.313], [2.139, 1.494, 8.422], [3.501, 7.655, 18.626], [1.559, 10.446, 6.352], [3.236, 8.869, 10.233], [0.732, 6.16, 6.084], [6.57, 6.749, 5.803], [5.18, 0.075, 9.938], [3.713, 6.039, 5.975], [9.44, 8.628, 7.639], [3.912, 6.239, 7.579], [1.622, 3.577, 11.998], [4.399, 9.364, 9.188], [1.111, 5.642, 16.353], [8.556, 4.02, 8.401], [9.779, 0.637, 7.588], [1.892, 8.867, 12.428], [4.908, 6.718, 13.014], [2.232, 6.563, 5.582], [0.061, 1.852, 10.146], [5.457, 5.309, 9.494], [8.069, 8.958, 11.44], [8.322, 2.998, 9.65], [8.839, 7.528, 11.364], [7.074, 5.351, 5.153], [8.817, 5.601, 8.724], [6.044, 1.624, 12.669], [9.993, 3.36, 5.915], [0.684, 5.402, 10.245], [10.138, 10.16, 12.431], [3.708, 4.437, 5.627], [0.676, 9.909, 9.38], [3.584, 1.677, 6.236], [1.924, 2.537, 13.895], [7.146, 3.866, 5.821], [2.527, 5.956, 12.201], [5.272, 8.018, 8.958], [8.605, 0.138, 9.574], [3.468, 6.191, 13.523], [5.812, 2.971, 5.591], [9.99, 0.387, 18.178], [1.228, 6.79, 23.65], [8.232, 6.79, 23.643], [4.731, 10.671, 22.173], [6.48, 2.836, 23.273], [8.231, 10.673, 22.174], [6.48, 4.306, 21.881], [9.983, 6.835, 21.688], [9.98, 2.836, 23.28], [9.661, 5.647, 18.114], [1.688, 9.864, 18.357], [6.48, 4.528, 13.867], [8.145, 9.732, 18.285], [6.482, 6.834, 21.688], [9.981, 4.307, 21.889], [2.348, 1.908, 15.806], [0.977, 5.627, 19.872], [4.89, 3.034, 19.398], [6.438, 1.721, 19.535], [8.231, 5.421, 22.17], [8.227, 3.984, 23.701], [7.715, 2.109, 14.953], [1.231, 5.423, 22.176], [5.984, 2.632, 14.296], [4.666, 0.572, 20.087], [8.881, 8.153, 19.378], [6.723, 6.996, 19.172], [4.724, 0.034, 16.75], [1.371, 2.961, 19.487], [5.668, 9.53, 15.392], [2.977, 1.587, 21.691], [2.98, 9.559, 21.889], [10.088, 1.812, 19.625], [0.985, 8.641, 16.975], [1.259, 0.429, 20.051], [1.229, 10.674, 22.176], [6.482, 1.584, 21.69], [8.147, 4.217, 18.451], [2.977, 6.838, 21.692], [2.727, 10.345, 15.553], [4.731, 5.422, 22.172], [2.927, 1.027, 17.844], [4.732, 6.788, 23.646], [6.593, 5.396, 18.123], [9.98, 9.558, 21.884], [4.731, 3.981, 23.699], [4.813, 7.4, 19.525], [6.481, 9.556, 21.884], [9.016, 1.67, 16.365], [8.145, 0.381, 19.993], [7.474, 2.444, 17.674], [1.23, 1.541, 23.651], [0.381, 8.814, 14.524], [0.918, 4.516, 18.132], [2.98, 2.835, 23.276], [9.424, 4.1, 12.969], [8.229, 9.232, 23.701], [1.227, 9.233, 23.702], [6.252, 10.734, 18.063], [8.26, 5.698, 20.092], [3.257, 2.005, 19.67], [2.979, 8.086, 23.277], [4.731, 9.23, 23.7], [1.231, 3.984, 23.703], [9.919, 3.113, 17.878], [8.231, 1.541, 23.65], [2.142, 8.201, 19.355], [4.73, 1.539, 23.645], [2.981, 4.308, 21.887], [9.98, 1.587, 21.694], [6.481, 8.084, 23.273], [9.98, 8.085, 23.274], [8.421, 10.172, 16.313], [9.867, 6.638, 19.708], [2.829, 7.162, 14.732], [7.76, 6.387, 11.746], [9.45, 4.168, 15.295], [7.004, 8.191, 17.633], [3.641, 2.715, 12.511], [3.568, 4.858, 14.471], [4.598, 1.811, 15.649], [8.259, 2.982, 20.012], [5.103, 2.777, 10.312], [2.447, 2.928, 12.801], [2.81, 5.448, 16.132], [1.89, 8.711, 15.464], [3.314, 6.34, 17.683], [3.676, 8.982, 17.63], [4.863, 1.278, 11.38], [6.656, 6.204, 13.244], [0.437, 1.612, 15.899], [4.1, 10.341, 12.382], [7.344, 9.038, 15.139], [2.505, 3.667, 16.912], [7.366, 7.313, 14.505], [9.44, 4.118, 14.119]]}, "run_times": ["melt and quench of 2 cells with the learned potential PET-MAD, 64 runs (168 atoms): 2,254 to 6,858 s each on 4 vCPUs (AMD EPYC, Intel Xeon).", "r²SCAN relaxation, 124 runs (168 atoms): 97 to 1,110 s each on 16 vCPUs (AMD EPYC, Intel Xeon).", "HSE06 single point, 4 runs (168 atoms): 434 to 783 s each on 16 vCPUs (AMD EPYC, Intel Xeon)."]}